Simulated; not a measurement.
{"formula": "Ba8In2Ge", "space_group": "C2/m", "property": "orbital make-up of the electronic states", "method": {"name": "r²SCAN, with Löwdin's projections of the states", "program": "our DFT code", "known_error": "In our tests on 61 crystals, our DFT code and VASP agreed within 0.05 eV on a centre and 1 point on a share nine times in ten, but another choice of orbitals often changes a share by 10 to 60% of itself, and typically moves a centre by 0.1 eV, or by 0.3 for an early metal's d and 0.7 for a metal's p."}, "notes": ["Our DFT code projects the states on free atoms' orbitals, made orthogonal by Löwdin's method, and our own script averages over energy, so counts and shares are approximate.", "A shell's centre is the mean energy of the middle 80% of its filled states, over all its element's atoms, and its marks are the means around their 10% and 90% points. Its count includes its share of the bonds, so a formally empty shell has one too.", "Energies are from the Fermi level, and states are counted down to −17 eV. A shell may have gaps between its marks, so its centre is a mean and needn't be a level. Weight in a distant band can pull a mark far out, and the centre too.", "Densities of states are of both spins, and are converged to about 5%, except beside narrow peaks and in dips. Those at the Fermi level are averaged over about 0.1 eV, so beside a steep edge they take in its tail.", "The rest of the states lies in shells that aren't named, such as most elements' outer s, or in no orbital, as between the atoms. Most metals' empty p shells aren't projected on, so their neighbours' counts and shares take in part of that weight.", "The empty d shell of Ba is projected on for the shares, and not for the counts.", "The d shell of Ba is wide enough to take in part of the neighbours' states, so its weight at the Fermi level can be too high.", "These states are calculated without spin–orbit coupling, which would split Ba 5p and In 5p."], "caution": "The crystal's structure or ground state is in some doubt; see the notes after the results.", "values": {"filled_shells": {"Ba 5p": {"electrons_per_atom": 6.0, "centre_eV": -14.53, "lower_mark_eV": -14.9, "upper_mark_eV": -14.2}, "In 5s": {"electrons_per_atom": 1.7, "centre_eV": -4.86, "lower_mark_eV": -5.1, "upper_mark_eV": -4.2}, "In 5p": {"electrons_per_atom": 3.7, "centre_eV": -0.79, "lower_mark_eV": -2.6, "upper_mark_eV": -0.3}, "Ge 4s": {"electrons_per_atom": 1.8, "centre_eV": -7.5, "lower_mark_eV": -7.6, "upper_mark_eV": -7.0}, "Ge 4p": {"electrons_per_atom": 4.2, "centre_eV": -1.32, "lower_mark_eV": -2.0, "upper_mark_eV": -0.6}}, "states_at_the_fermi_level_per_eV_per_atom": 0.36, "mean_states_per_eV_per_atom_in_ranges_from_the_fermi_level": {"−1.5 to 0 eV": 0.91, "−0.3 to 0 eV": 0.55, "0 to 0.3 eV": 0.57, "0 to 1.5 eV": 1.22}, "shares_at_the_fermi_level_percent": {"Ba 5d": 66, "In 5p": 17, "Ge 4p": 4, "In 5s": 1, "the rest": 12}, "states_at_the_fermi_level_per_eV_per_atom_of_its_element": {"Ba 5d": 0.32, "In 5s": 0.018, "In 5p": 0.34, "Ge 4s": 0.014, "Ge 4p": 0.17}}, "structure": {"cell": {"a": 21.249, "b": 5.99, "c": 8.266, "beta": 108.64}, "sites": [["Ba", "4i", 0.0964, 0, 0.4198], ["Ba", "4i", 0.1577, 0, 0.9492], ["Ba", "4i", 0.2904, 0, 0.7026], ["Ba", "4i", 0.4754, 0, 0.2032], ["In", "4i", 0.3188, 0, 0.3014], ["Ge", "2a", 0, 0, 0]], "relaxed_in": "r²SCAN", "starting_structure": "a calculated one from the Alexandria database"}, "ground_state": {"method": "r²SCAN", "program": "our DFT code", "energy_above_hull_meV_per_atom": 30, "magnetic_order": "ferromagnetic", "kind_of_order_is_decided_in_this_method": false}, "notes_on_the_results": {"notes": ["Within 1.5 eV of the Fermi level the density of states, per eV and atom and averaged over about 0.1 eV, is highest (1.67) at +1.30 eV. Within 1.5 eV of the Fermi level it is lowest (0.36) at the Fermi level.", "The remaining notes are on the crystal's structure and ground state.", "The magnetic order is undecided, since a rougher run with opposed spins, which are slight within the atomic spheres, ended near or below parallel spins and wasn't followed up. DFT often gives a metal weak moments that the real one lacks, so this one's may not be real."]}, "run_times": {"this_property": ["Our DFT code, r²SCAN single point with density of states, 2 runs (11 atoms, 180 k-points, 1,296-point k-mesh for the density of states, spin-polarised): 4.6 to 4.9 min each on 16 vCPUs (AMD EPYC).", "Of these, the runs added for the analysis of the shells (methods run: r²SCAN) used 78 vCPU-minutes.", "Of these, the runs added for the analysis of the Fermi level (methods run: r²SCAN) used 73 vCPU-minutes.", "A calculation may also rest on runs that weren't added for it."]}}